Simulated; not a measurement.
{"formula": "CsBeF3", "space_group": "Pnma", "property": "Bader charges", "method": {"name": "r²SCAN, with Bader's analysis of the density", "program": "our DFT code", "known_error": "In our tests on over 100 crystals, our DFT code's and VASP's mean charges of an element differed by 0.01 e in the median, and by about 0.3 e at most, in perchlorates, where our DFT code's match a calculation with all the electrons."}, "notes": ["A Bader charge is not an oxidation state: in a salt it's usually smaller, and in an alloy it also counts how the atoms share the space.", "Our own script averages the atoms' charges, and gives any maximum of the density on a bond between two like atoms of a non-metal or metalloid to those atoms.", "The remaining notes are on the crystal's structure and ground state.", "The gap of a halide in r²SCAN is typically 25 to 35% too narrow, by our tests."], "values": {"mean_charges_e": {"Cs": 0.94, "Be": 1.78, "F": -0.91}, "mean_basin_volumes_Å3": {"Cs": 36.4, "Be": 1.3, "F": 16.8}}, "structure": {"cell": {"a": 4.823, "b": 6.047, "c": 12.523}, "sites": [["Cs", "4c", 0.2336, 0.25, 0.105], ["Be", "4c", 0.3192, 0.25, 0.8203], ["F", "4c", 0.1411, 0.25, 0.7135], ["F", "8d", 0.2366, 0.5392, 0.382]], "relaxed_in": "r²SCAN", "starting_structure": "a measured one from the Crystallography Open Database"}, "ground_state": {"method": "r²SCAN", "program": "our DFT code", "energy_above_hull_meV_per_atom": 0, "magnetic_order": "none"}, "notes_on_the_results": {"notes": ["The basins leave out 3% of the cell, where the density is under 0.001 electrons per bohr³."]}, "run_times": {"this_property": ["Our DFT code, r²SCAN single point with Bader charges (20 atoms, 96 k-points): 24 s on 4 vCPUs (AMD EPYC)."]}}